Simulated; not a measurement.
{"formula": "ScV3O9", "space_group": "C2/c", "property": "band gap under pressure", "method": {"name": "r²SCAN, from cells of slightly less and more volume with the shape and atoms relaxed, at 0 K", "program": "dft", "known_error": "In our tests of r²SCAN on nine mostly stiff crystals without moments, the gap's dE/d ln V was on average 1.0 eV from the measured one and its dE/dP 7 meV per GPa, though a soft crystal's error per GPa can be many times that."}, "notes": ["The remaining notes are on the crystal's structure and ground state.", "In our tests on thirteen oxides of pentavalent V, the gap in r²SCAN was from 13% narrower than the measured one to 30% wider, and more often wider."], "caution": "Some of these results are doubtful; see the notes after them.", "structure": {"cell": {"a": 14.39, "b": 7.134, "c": 10.293, "beta": 125.99}, "sites": [["Sc", "4c", 0.25, 0.25, 0], ["V", "4e", 0, 0.4683, 0.25], ["V", "8f", 0.1172, 0.1023, 0.1774], ["O", "4a", 0, 0, 0], ["O", "8f", 0.0698, 0.3236, 0.1935], ["O", "8f", 0.0976, 0.3986, 0.9019], ["O", "8f", 0.1575, 0.0309, 0.8341], ["O", "8f", 0.2251, 0.1281, 0.1627]], "relaxed_in": "r²SCAN", "starting_structure": "a calculated one from the Alexandria database"}, "values": {"gap_slope_with_pressure_meV_per_GPa": 18.1, "gap_slope_with_log_volume_eV": -0.59, "least_direct_gap_slope_with_log_volume_eV": -0.33, "hydrostatic_bulk_modulus_GPa": 32.7}, "ground_state": {"method": "r²SCAN", "program": "dft", "energy_above_hull_meV_per_atom": 0, "band_gap_eV": 2.97, "magnetic_order": "none"}, "notes_on_the_results": {"notes": ["With 2% less and more volume (steps of 0.02 in ln V), and the shape and atoms relaxed, the pressure changes by +0.65 and −0.66 GPa, which is a bulk modulus of 32.7 GPa. Each 1% of volume changes a by 0.45%, b by 0.14% and c by 0.46%, and the angles too.", "The r²SCAN gap changes by +10 meV when squeezed and by −13 meV when stretched, so dE/d ln V is −0.59 eV and dE/dP is 18.1 meV per GPa.", "The least direct gap changes by +5 meV when squeezed and by −9 meV when stretched, so its dE/d ln V is −0.33 eV and its dE/dP is 10.2 meV per GPa. The two sides differ, so that slope is rough.", "A slope of under 1 eV in the volume is within the method's error, so even its sign is unsure."]}, "run_times": {"this_property": ["r²SCAN relaxation in a fixed cell, 7 runs (26 atoms, 108 k-points): from 23 s (2 steps) to 38 s (5 steps) on 16 vCPUs (AMD EPYC), summing to 3.6 min.", "r²SCAN single point with band energies, 3 runs (26 atoms): from 9 s to 11 s (both of those: 24 k-points, bands at 51 k-points) on 16 vCPUs (AMD EPYC), summing to 30 s.", "Together these used 65 vCPU-minutes."]}}